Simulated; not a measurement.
{"formula": "ZnGa3ON3", "space_group": "P1", "property": "spin–orbit splittings at the band edges", "method": {"name": "r²SCAN with spin–orbit coupling", "program": "dft", "known_error": "In our tests on 11 semiconductors with no atom heavier than tellurium, r²SCAN's split-off energies were typically 5% under the measured ones (in Carrier and Wei, arXiv:cond-mat/0403409), while its gaps are usually too narrow, and its spin splittings have had only one test against measurement (Sakano et al., arXiv:1205.3005)."}, "notes": ["The bands, and so the gap, were made self-consistent with spin–orbit coupling, with no atom moved.", "The remaining notes are on the crystal's structure and ground state.", "The gap of an oxide of Zn, Cd, In or tetravalent Sn in r²SCAN is often half the real one."], "structure": {"cell": {"a": 6.395, "b": 6.395, "c": 10.393, "alpha": 90.03, "beta": 90.05, "gamma": 119.99}, "sites": [["Zn", "1a", 0, 0, 0], ["Zn", "1a", 0.1609, 0.8238, 0.2469], ["Zn", "1a", 0.4902, 0.496, 0.4992], ["Zn", "1a", 0.6615, 0.8387, 0.7503], ["Ga", "1a", 0.1494, 0.3239, 0.7559], ["Ga", "1a", 0.1569, 0.3376, 0.2557], ["Ga", "1a", 0.1579, 0.8303, 0.7543], ["Ga", "1a", 0.4832, 0.9973, 0.0055], ["Ga", "1a", 0.4829, 0.487, 0.0044], ["Ga", "1a", 0.5011, 0.0031, 0.5057], ["Ga", "1a", 0.6481, 0.828, 0.2561], ["Ga", "1a", 0.6577, 0.3231, 0.7541], ["Ga", "1a", 0.6584, 0.3285, 0.2543], ["Ga", "1a", 0.983, 0.4841, 0.5039], ["Ga", "1a", 0.985, 0.0023, 0.5061], ["Ga", "1a", 0.9913, 0.4963, 0.0042], ["O", "1a", 0.1554, 0.8286, 0.4501], ["O", "1a", 0.4846, 0.4846, 0.7016], ["O", "1a", 0.6442, 0.8216, 0.9498], ["O", "1a", 0.9831, 1.0011, 0.1995], ["N", "1a", 0.1498, 0.326, 0.4403], ["N", "1a", 0.1599, 0.338, 0.9402], ["N", "1a", 0.16, 0.8228, 0.9407], ["N", "1a", 0.4841, 0.9993, 0.69], ["N", "1a", 0.4898, 0.4957, 0.1915], ["N", "1a", 0.4992, 0.0016, 0.1899], ["N", "1a", 0.6564, 0.3294, 0.9406], ["N", "1a", 0.6594, 0.3262, 0.4404], ["N", "1a", 0.6602, 0.8367, 0.441], ["N", "1a", 0.9837, 0.4865, 0.19], ["N", "1a", 0.9896, 0.4962, 0.6905], ["N", "1a", 0.9998, 0.9996, 0.6908]], "relaxed_in": "r²SCAN", "starting_structure": "a calculated one from the Open Quantum Materials Database"}, "values": {"r²SCAN_gap_without_the_coupling_eV": 1.68, "r²SCAN_gap_with_the_coupling_eV": 1.68, "valence_top_at": "Γ", "conduction_bottom_at": "Γ", "valence_spin_splitting_meV": 0, "valence_spin_splitting_coefficient_α_eV_Å": "under 0.05", "conduction_spin_splitting_meV": 0, "conduction_spin_splitting_coefficient_α_eV_Å": "under 0.05"}, "ground_state": {"method": "r²SCAN", "program": "dft", "energy_above_hull_meV_per_atom": 32, "magnetic_order": "none"}, "notes_on_the_results": {"notes": ["Without the coupling, neither edge is a threefold level that lies clear of the other bands, so no split-off energy is given.", "Spins at the valence edge: the band's two branches lie within 1 meV of each other. Near Γ they have no splitting that is linear in k, or one with a coefficient under 0.05 eV Å.", "Spins at the conduction edge: the band's two branches lie within 1 meV of each other. Near Γ they have no splitting that is linear in k, or one with a coefficient under 0.05 eV Å."]}, "run_times": {"this_property": ["r²SCAN+SOC single point with band energies (32 atoms, 32 k-points, with a search for the band edges over many further k-points): 2.9 min on 16 vCPUs (AMD EPYC)."]}}